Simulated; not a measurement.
{"formula": "C14H12Br2N2Pb", "space_group": "C2/c", "property": "orbital make-up of the electronic states", "method": {"name": "r²SCAN+rVV10, with Löwdin's projections of the states", "program": "our DFT code", "known_error": "In our tests on 61 crystals, our DFT code and VASP agreed within 0.05 eV on a centre and 1 point on a share nine times in ten, but another choice of orbitals often changes a share by 10 to 60% of itself, and typically moves a centre by 0.1 eV, or by 0.3 for an early metal's d and 0.7 for a metal's p."}, "notes": ["Our DFT code projects the states on free atoms' orbitals, made orthogonal by Löwdin's method, and our own script averages over energy, so counts and shares are approximate.", "A shell's centre is the mean energy of the middle 80% of its filled states, over all its element's atoms, and its marks are the means around their 10% and 90% points. Its count includes its share of the bonds, so a formally empty shell has one too.", "What a shell has below the lowest energy that is counted, as in the 2s bands of N, O and F, is left out, so its count can be short.", "Energies are from the valence-band top, and states are counted down to −12 eV, or −17 for Pb 6s. A shell may have gaps between its marks, so its centre is a mean and needn't be a level. Weight in a distant band can pull a mark far out, and the centre too.", "The shares of the highest filled and the lowest empty state are means over any states that are degenerate with them. Those within 0.3 eV can differ, since a flatter band nearby can outweigh that state.", "The rest of the states lies in shells that aren't named, such as most elements' outer s, or in no orbital, as between the atoms.", "These states are calculated without spin–orbit coupling, which would split Br 4p and Pb 6p.", "The remaining notes are on the crystal's structure and ground state.", "Without spin–orbit coupling, the gap in r²SCAN+rVV10 of a halide of Tl or Pb is typically about 10% too narrow."], "values": {"filled_shells": {"N 2p": {"electrons_per_atom": 3.6, "centre_eV": -4.57, "lower_mark_eV": -9.9, "upper_mark_eV": -1.4}, "H 1s": {"electrons_per_atom": 0.7, "centre_eV": -5.65, "lower_mark_eV": -9.9, "upper_mark_eV": -3.6}, "Pb 6s": {"electrons_per_atom": 2.0, "centre_eV": -6.05, "lower_mark_eV": -7.7, "upper_mark_eV": -0.3}, "Pb 6p": {"electrons_per_atom": 1.1, "centre_eV": -2.25, "lower_mark_eV": -4.0, "upper_mark_eV": -1.5}, "C 2p": {"electrons_per_atom": 2.8, "centre_eV": -5.2, "lower_mark_eV": -9.6, "upper_mark_eV": -1.6}, "Br 4p": {"electrons_per_atom": 5.5, "centre_eV": -1.13, "lower_mark_eV": -2.4, "upper_mark_eV": -0.4}}, "shares_within_0.3_eV_of_the_valence_band_top_percent": {"Br 4p": 69, "Pb 6s": 15, "N 2p": 7, "C 2p": 5, "H 1s": 1, "the rest": 3}, "shares_within_0.3_eV_of_the_conduction_band_bottom_percent": {"C 2p": 69, "N 2p": 22, "Pb 6p": 2, "H 1s": 1, "Br 4p": 1, "the rest": 4}, "shares_of_the_highest_filled_state_percent": {"Br 4p": 66, "Pb 6s": 16, "N 2p": 9, "C 2p": 5, "the rest": 3}, "shares_of_the_lowest_empty_state_percent": {"C 2p": 70, "N 2p": 21, "Pb 6p": 2, "Br 4p": 1, "H 1s": 1, "the rest": 5}}, "structure": {"cell": {"a": 18.431, "b": 11.809, "c": 7.31, "beta": 111.96}, "sites": [["N", "8f", 0.0743, 0.2886, 0.3972], ["H", "8f", 0.0653, 0.3234, 0.8829], ["H", "8f", 0.1588, 0.137, 0.7072], ["H", "8f", 0.178, 0.4288, 0.1065], ["H", "8f", 0.1772, 0.12, 0.4886], ["H", "8f", 0.2426, 0.3864, 0.7334], ["H", "8f", 0.2464, 0.191, 0.694], ["Pb", "4e", 0, 0.1024, 0.25], ["C", "8f", 0.036, 0.4024, 0.8228], ["C", "8f", 0.0383, 0.3883, 0.3268], ["C", "8f", 0.0743, 0.4937, 0.3995], ["C", "8f", 0.1455, 0.2887, 0.5381], ["C", "8f", 0.1492, 0.4916, 0.5489], ["C", "8f", 0.1842, 0.1779, 0.6105], ["C", "8f", 0.1846, 0.3901, 0.6186], ["Br", "8f", 0.0997, 0.106, 0.009]], "relaxed_in": "r²SCAN+rVV10", "starting_structure": "a measured one from the Crystallography Open Database"}, "ground_state": {"method": "r²SCAN+rVV10", "program": "our DFT code", "energy_above_hull_meV_per_atom": 142, "magnetic_order": "none"}, "run_times": {"this_property": ["Our DFT code, r²SCAN+rVV10 single point with density of states (62 atoms, 36 k-points, 288-point k-mesh for the density of states): 1.9 min on 16 vCPUs (AMD EPYC)."]}}